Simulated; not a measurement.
{"formula": "MnRhPt2", "space_group": "P4/mmm", "property": "magnetic ground state among collinear orders", "method": {"name": "r²SCAN", "program": "dft", "known_error": "On metals of V to Ni other than oxides and halides in our tests, it told rightly whether a magnet has a net moment or is an antiferromagnet in 82 of 96, made strong magnets' net moments 14% too large on average, and gave moments to 13 of 22 that have no magnetic order. Its competing phases and elements may have used any of our builds. Put on one zero, their energies agreed within 0.13 meV per atom in nine of ten, but about one magnetic run in fifty ended in another state."}, "notes": ["The moments are spins alone, and a site's is that within a sphere whose radius is about 0.4 of its atom's shortest bond.", "The values with spin–orbit coupling rest on a further run, with no atom moved and the spins started along c. All the others leave it out.", "Plain r²SCAN's moments in the antiferromagnetic metals that we tested were about right where the measured ones are large, but 1 to 2 μB too high where those are about 2 μB or less. Plain r²SCAN also gives moments, small or large, to many metals that have no magnetic order."], "caution": "Some of these results are doubtful; see the notes after them.", "structure": {"cell": {"a": 3.858, "c": 3.909}, "sites": [["Mn", "1a", 0, 0, 0], ["Rh", "1c", 0.5, 0.5, 0], ["Pt", "2e", 0, 0.5, 0.5]], "relaxed_in": "r²SCAN", "starting_structure": "a calculated one from the Open Quantum Materials Database"}, "values": {"magnetic_order": "antiferromagnetic", "kind_of_order_is_decided_in_this_method": true, "net_moment_μB_per_formula_unit": 0.0, "site_moments_μB": {"Mn": [4.0, -4.0], "Rh": [0.17, -0.17]}, "with_spin_orbit": {"sizes_of_spin_moments_μB": {"Mn": 3.97}}, "without_it_on_the_same_k_points": {"sizes_of_spin_moments_μB": {"Mn": 3.99}}, "list_of_orders": [{"order": "spins opposed in all of the Mn–Mn pairs at 3.86 Å and none at 3.90 Å", "energy_meV_per_magnetic_atom": -65}, {"order": "the ground state's order (spins opposed in none of the Mn–Mn pairs at 3.86 Å and all at 3.90 Å)", "energy_meV_per_magnetic_atom": -65}, {"order": "spins opposed in half of the Mn–Mn pairs at 3.86 Å and none at 3.90 Å", "energy_meV_per_magnetic_atom": -0.5}, {"order": "parallel spins", "energy_meV_per_magnetic_atom": 0}]}, "ground_state": {"method": "r²SCAN", "program": "dft", "energy_above_hull_meV_per_atom": 10}, "notes_on_the_results": {"notes": ["By their coarse meshes of k-points, the list's energies can be several meV off.", "Spins are parallel out to 3.86 Å, and opposed in all of the Mn–Mn pairs at 3.91 Å and in none at 5.46 Å. The spins form alternating (001) layers, 3.9 Å apart.", "This is the lowest state found from six collinear starts. The list's distances and energies, per Mn, are from rougher runs with fewer k-points, on the structure relaxed from parallel spins. With the two compared states relaxed and with the full k-points, this state lies 60 meV per Mn below parallel spins. The order that is lowest in the list has no final run to set against this one, so the pattern of the opposed spins is in doubt. The list leaves out further states, from +10.3 up."]}}